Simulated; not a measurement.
{"case": "H as an interstitial at the interface of Pt(001) on GaAs(001)", "method": "The results below are calculated by density functional theory, and not measured. Each follows the name of its functional. The learned potential PET-MAD relaxed 177 starting structures. From its lowest, the roomiest holes, forms found in other regions and displacements of the best, r²SCAN in our DFT code (PAW, 500 eV, Gaussian smearing of 0.1 eV) relaxed 31 to 0.02 eV/Å on a shifted 3×3 k-mesh, and gave the listed sites' values on 5×5. The slab has a dipole correction. Its two ends are held, at the distance that PET-MAD's relaxation or else the clean cell gave, unless r²SCAN's stress across it was over 0.3 GPa and so reset that. HSE06, also in our DFT code, ran on the whole cell at r²SCAN's structures. Its value is its difference from r²SCAN on 2×2, added to r²SCAN's. Taking that on 2×2 with another shift instead moves the energies and shifts that are given by up to 0.06 eV. For 4 of HSE06's sites our DFT code warned that a state with a gap or unpaired electrons might lie lower, which wasn't pursued. Band edges are the bulk crystal's in the same functional, placed in the cell by the potential at its atoms. For the lower density, only each region's lowest site, and any undistorted rival of a distorted one, were relaxed again by r²SCAN in a wider cell, with spin where they had it and values on 3×3. The meshes leave a change of under about 0.03 eV between the densities unresolved. A site has spin only where a moment is given. Nothing has spin–orbit coupling.", "check_against_measurements": "Too few measurements were found to check this method on compounds: r²SCAN missed 5 measured shifts of the barrier, all but one by hydrogen at an unknown density, by 0.06 eV (root mean square), against 0.14 eV for guessing no change. At contacts on Si and Ge the same method failed its checks of both segregation energies and shifts. No measurement tested a segregation or partition energy at a contact on a compound, which site is lowest, the barriers themselves, or any value in HSE06 or at the lower density.", "numerical_checks": "In 24 cases at contacts, r²SCAN single points in VASP came within 0.08 eV of our DFT code's for one segregation energy each and any shift, and a finer k-mesh moved those by up to 0.04 eV. A longer search found no lower site for that energy but for a form of Se in Si that only a dense sheet can take. A slab thinner by a fifth moved four dopants' energies at one contact by up to 0.07 eV from the semiconductor's interior and 0.13 eV from the metal's.", "limits": "This is one ordered interface at 0 K, with one dopant atom in each cell. It has no steps, dislocations, vacancies, clusters or second phases, which can dominate a real sample, and nothing tests whether so much of the dopant would dissolve.", "interface": "Calculated figures here are r²SCAN's, unless another method is named. Pt (fcc, space group Fm-3m, with a = 3.94 Å before straining) is laid with its (001) face on GaAs(001), and its [1 0 0] direction along the semiconductor's [1 1 0]. The semiconductor has r²SCAN's own lattice, and the contact is strained to fit it, by +1.7% both along that direction and across it. That leaves it under a mean tension of 1.9 GPa, which a relaxed film lacks. That stress lowers a dopant's energy inside the contact by about 0.06 eV for each 5 Å³ that it adds, and does the opposite for one that shrinks the crystal. This orientation was picked because it fits a small cell, and needn't be the one in which a real film grows. The GaAs ends in a plane of 4 Ga. The next plane has 8 Pt, and the one over it 8 Pt. The bonds from the semiconductor to the contact, up to 1.2 times the sum of the covalent radii, are 16 Ga–Pt of 2.54 to 2.59 Å and 2 As–Pt of 2.69 Å. The slab has 30 Å of the semiconductor under 16 Å of the contact. The contact's far face is held on the strained crystal's sites, and is bare. The clean slab is calculated without spin, though r²SCAN would give the contact moments of up to 0.4 μB an atom, which the real metal lacks. Hydrogen closes 6 of the 8 bonds of the semiconductor's far face, and lone pairs fill the rest. The learned potential PET-MAD searched over where each crystal ends and how the two lie, with single atoms of Pt added or removed, and r²SCAN relaxed 10 of its lowest structures. The lowest of those was taken, with chemical potentials in the middle of their range. Short anneals with that potential then found no lower arrangement of the same atoms. The search may have missed a lower structure, and kept only abrupt ones, so any mixing or further reaction of the two crystals is left out. The structure wasn't compared with a measured one.", "definitions": "The segregation energy is that of the cell with H on the lowest site found at the interface, less that with it on the lowest found in one side's interior, both as an interstitial. It is negative where the dopant prefers the interface, which reaches from about 3.0 Å under the boundary to 3.7 Å over it. The boundary is the height at which GaAs, below, meets Pt. The energies in sites count from that lowest site at the interface. Every cell is neutral and has one dopant, so in an interior too the dopants form a sheet. Its carriers can pass to the other side, 1 to 2 nm away, so that reference isn't a bulk crystal's at a set Fermi level. The shift is the doped cell's barrier for electrons less the clean cell's, from the electrostatic potential at the deep atoms of each side, so that it includes any band bending in the first 1 to 2 nm. The barrier for holes changes by as much the other way. A barrier lies between the Fermi level and a band edge of bulk GaAs, and is negative where the Fermi level is in that band. H was also tried in place of Pt, with DFT only where the potential put that near the lowest. Sites that replace different atoms are compared at the chemical potentials that the crystals GaAs and Pt set. It wasn't tried in place of As or Ga, where it may lie lower.", "warnings": ["HSE06 had a coarse k-mesh here, on which other contacts' shifts were up to about 0.1 eV off."], "dopant_density_in_1e14_per_cm2": 1.56, "segregation_energy_eV": {"from the interior of GaAs": {"r2SCAN": -1.9, "HSE06": -2.05}, "from the interior of Pt": {"r2SCAN": -0.61, "HSE06": -0.56}}, "electron_barrier_shift_eV": {"r2SCAN": -0.01, "HSE06": 0.0}, "lowest_site_at_the_interface": {"relaxed_in": "r2SCAN", "place": "the interface", "sort": "as an interstitial", "height_over_the_boundary_A": -0.9, "neighbours": "1 Pt at 1.57 Å"}, "partition_energy_eV": {"inside Pt less inside GaAs": {"r2SCAN": -1.29, "HSE06": -1.49}}, "barriers_eV": {"r2SCAN": {"clean": {"for electrons": 0.59, "for holes": 0.37}, "doped": {"for electrons": 0.58, "for holes": 0.38}}, "HSE06": {"clean": {"for electrons": 0.84, "for holes": 0.51}, "doped": {"for electrons": 0.84, "for holes": 0.51}}}, "at_a_lower_density_in_r2SCAN": {"dopant_density_in_1e14_per_cm2": 0.78, "segregation_energy_eV": {"from the interior of GaAs": -1.86, "from the interior of Pt": -0.61}, "electron_barrier_shift_eV": -0.01, "neighbours_at_the_interface": "1 Pt at 1.57 Å"}, "sites": [{"relaxed_in": "r2SCAN", "place": "the interior of GaAs", "sort": "as an interstitial", "height_over_the_boundary_A": -15.8, "neighbours": "1 As at 1.62 Å and 1 Ga at 1.73 Å", "counts_as_the_interface": false, "energy_eV": {"r2SCAN": 1.9, "HSE06": 2.05}, "raises_the_upper_ends_levels_against_the_lowers_by_eV": {"r2SCAN": 0.99}}, {"relaxed_in": "r2SCAN", "place": "the interface", "sort": "as an interstitial", "height_over_the_boundary_A": -2.2, "neighbours": "1 As at 1.53 Å", "counts_as_the_interface": true, "energy_eV": {"r2SCAN": 0.63}, "electron_barrier_shift_eV": {"r2SCAN": 0.12}}, {"relaxed_in": "r2SCAN", "place": "the interface", "sort": "as an interstitial", "height_over_the_boundary_A": -0.9, "neighbours": "1 Pt at 1.57 Å", "counts_as_the_interface": true, "energy_eV": {"r2SCAN": 0.0, "HSE06": 0.0}, "electron_barrier_shift_eV": {"r2SCAN": -0.01, "HSE06": 0.0}}, {"relaxed_in": "r2SCAN", "place": "the interface", "sort": "as an interstitial", "height_over_the_boundary_A": 0.1, "neighbours": "2 Pt at 1.67 to 1.82 Å", "counts_as_the_interface": true, "energy_eV": {"r2SCAN": 0.04, "HSE06": 0.0}, "electron_barrier_shift_eV": {"r2SCAN": 0.01, "HSE06": 0.02}}, {"relaxed_in": "r2SCAN", "place": "the interior of Pt", "sort": "as an interstitial", "height_over_the_boundary_A": 8.2, "neighbours": "3 Pt at 1.76 to 1.77 Å", "counts_as_the_interface": false, "energy_eV": {"r2SCAN": 0.61, "HSE06": 0.56}}, {"relaxed_in": "r2SCAN", "place": "the interior of Pt", "sort": "as an interstitial", "height_over_the_boundary_A": 8.9, "neighbours": "3 Pt at 1.76 to 1.77 Å", "counts_as_the_interface": false, "energy_eV": {"r2SCAN": 0.62}}], "change_in_an_electrons_potential_energy": {"about": "In r²SCAN, with the dopant on that lowest site: the median over the other atoms in slices of 4 Å, against the deep atoms of GaAs.", "height_over_the_boundary_A": [-30, -26, -22, -18, -14, -10, -7, -2, 2, 6, 9, 13, 16], "eV": [0.0, 0.0, 0.0, 0.0, 0.0, 0.0, 0.0, 0.0, 0.01, 0.01, 0.01, 0.01, 0.01]}, "structures": {"about": "Cartesian positions in Å, both relaxed in r²SCAN. The doped one has the lowest site at the interface, and began from PET-MAD's relaxed structure. Atoms count from 1.", "cell": [[8.0141, 0.0, 0.0], [0.0, 8.0141, 0.0], [0.0, 0.0, 60.8403]], "boundary_z": 38.16, "held_atoms": [1, 2, 8, 9, 15, 16, 22, 23, 29, 30, 31, 32, 33, 34, 123, 124, 129, 130, 135, 136, 141, 142, 147, 148, 153, 154, 159, 160, 165, 166], "clean": ["As 1.995 0.055 7.341", "Ga 4.171 4.026 8.948", "As 3.997 6.024 10.361", "Ga 6.001 1.984 11.778", "As 6.001 4.008 13.180", "Ga -0.001 0.003 14.614", "As 8.004 2.006 16.031", "As 1.994 3.874 7.729", "Ga 3.824 0.018 8.948", "As 3.997 2.017 10.360", "Ga 6.001 6.032 11.780", "As 6.001 0.002 13.211", "Ga 7.995 4.010 14.614", "As 8.004 6.013 16.031", "As 6.002 7.880 7.730", "Ga 7.831 4.026 8.948", "As 8.005 6.025 10.361", "Ga 1.994 2.025 11.780", "As 1.994 4.009 13.212", "Ga 3.989 0.003 14.614", "As 3.998 2.006 16.031", "As 6.001 4.060 7.341", "Ga 0.165 0.019 8.948", "As 8.005 2.018 10.361", "Ga 1.994 5.991 11.779", "As 1.994 0.001 13.181", "Ga 4.007 4.010 14.614", "As 3.998 6.013 16.031", "H 1.994 6.561 7.213", "H 1.994 4.654 6.445", "H 1.993 2.507 7.095", "H 6.002 6.513 7.095", "H 6.001 0.646 6.446", "H 6.001 2.552 7.217", "Ga 1.994 6.011 17.447", "As 1.994 0.003 18.863", "Ga 3.996 4.010 20.285", "As 3.994 6.013 21.703", "Ga 6.001 2.006 23.114", "As 6.001 4.010 24.529", "Ga 7.995 0.003 25.956", "As 7.990 2.006 27.374", "Ga 1.994 6.013 28.763", "As 1.994 0.003 30.169", "Ga 3.955 4.010 31.629", "Ga 1.994 2.009 17.448", "As 1.994 4.010 18.867", "Ga 3.994 0.003 20.285", "As 3.994 2.006 21.702", "Ga 6.001 6.014 23.114", "As 6.001 0.003 24.530", "Ga 7.995 4.010 25.956", "As 7.990 6.013 27.374", "Ga 1.994 2.006 28.763", "As 1.994 4.010 30.169", "Ga 3.955 0.003 31.629", "Ga 6.001 6.016 17.451", "As 6.001 0.003 18.871", "Ga 8.005 4.010 20.285", "As 8.007 6.013 21.703", "Ga 1.994 2.007 23.127", "As 1.994 4.010 24.548", "Ga 4.006 0.003 25.956", "As 4.012 2.006 27.374", "Ga 6.001 6.013 28.821", "As 6.001 0.003 30.251", "Ga 0.032 4.010 31.629", "Ga 6.001 2.004 17.450", "As 6.001 4.010 18.867", "Ga 8.007 0.003 20.285", "As 8.007 2.006 21.702", "Ga 1.994 6.013 23.127", "As 1.994 0.003 24.547", "Ga 4.006 4.010 25.956", "As 4.012 6.013 27.374", "Ga 6.001 2.006 28.821", "As 6.001 4.010 30.251", "Ga 0.032 0.003 31.629", "As 3.927 6.013 33.047", "Ga 6.000 2.006 34.329", "As 6.000 4.010 35.696", "Ga 7.819 0.003 37.338", "Pt 7.984 2.006 38.904", "Pt 6.000 2.006 40.954", "Pt 3.981 2.006 42.836", "Pt 3.919 0.003 40.898", "Pt 1.993 0.003 42.835", "Pt 1.993 0.002 38.725", "As 3.927 2.006 33.047", "Ga 6.000 6.013 34.329", "As 6.000 0.003 35.696", "Ga 7.819 4.010 37.338", "Pt 7.983 6.014 38.904", "Pt 6.000 6.013 40.954", "Pt 3.981 6.014 42.836", "Pt 3.919 4.010 40.898", "Pt 1.993 4.010 42.835", "Pt 1.993 4.011 38.725", "As 0.059 6.013 33.047", "Ga 1.993 2.006 34.605", "As 1.993 4.010 36.041", "Ga 4.181 0.003 37.338", "Pt 4.016 2.006 38.904", "Pt 1.993 2.006 40.847", "Pt 0.005 2.006 42.836", "Pt 0.067 0.003 40.898", "Pt 6.000 0.003 42.812", "Pt 6.000 0.003 39.110", "As 0.059 2.006 33.047", "Ga 1.993 6.013 34.606", "As 1.993 0.003 36.041", "Ga 4.181 4.010 37.338", "Pt 4.017 6.013 38.904", "Pt 1.993 6.013 40.847", "Pt 0.005 6.014 42.836", "Pt 0.067 4.010 40.898", "Pt 6.000 4.010 42.812", "Pt 6.000 4.010 39.110", "Pt 6.000 2.006 44.730", "Pt 4.005 2.006 46.669", "Pt 1.993 2.007 48.607", "Pt 8.002 2.007 50.527", "Pt 6.000 2.006 52.421", "Pt 3.997 2.006 54.340", "Pt 3.995 0.003 44.751", "Pt 1.993 0.003 46.679", "Pt 8.006 0.003 48.605", "Pt 6.000 0.003 50.523", "Pt 3.996 0.003 52.421", "Pt 1.993 0.003 54.340", "Pt 6.000 6.014 44.730", "Pt 4.005 6.014 46.669", "Pt 1.993 6.014 48.607", "Pt 8.002 6.014 50.527", "Pt 6.000 6.014 52.421", "Pt 3.997 6.014 54.340", "Pt 3.995 4.010 44.751", "Pt 1.993 4.010 46.679", "Pt 8.006 4.010 48.605", "Pt 6.000 4.010 50.523", "Pt 3.996 4.010 52.421", "Pt 1.993 4.010 54.340", "Pt 1.993 2.006 44.754", "Pt 7.995 2.006 46.669", "Pt 6.000 2.007 48.611", "Pt 3.997 2.007 50.527", "Pt 1.993 2.006 52.421", "Pt 8.004 2.006 54.340", "Pt 8.005 0.003 44.751", "Pt 6.000 0.003 46.675", "Pt 3.994 0.003 48.605", "Pt 1.993 0.003 50.526", "Pt 8.004 0.003 52.421", "Pt 6.000 0.003 54.340", "Pt 1.993 6.014 44.754", "Pt 7.995 6.014 46.669", "Pt 6.000 6.014 48.611", "Pt 3.997 6.014 50.527", "Pt 1.993 6.014 52.421", "Pt 8.004 6.014 54.340", "Pt 8.005 4.010 44.751", "Pt 6.000 4.010 46.675", "Pt 3.994 4.010 48.605", "Pt 1.993 4.010 50.526", "Pt 8.004 4.010 52.421", "Pt 6.000 4.010 54.340"], "doped": ["As 1.995 0.055 7.328", "Ga 4.171 4.026 8.935", "As 3.999 6.024 10.348", "Ga 6.003 1.984 11.765", "As 6.004 4.007 13.167", "Ga 0.002 0.002 14.600", "As 8.009 2.005 16.018", "As 1.994 3.874 7.716", "Ga 3.824 0.018 8.935", "As 3.999 2.017 10.347", "Ga 6.003 6.031 11.767", "As 6.004 0.001 13.198", "Ga 7.999 4.009 14.600", "As 8.008 6.012 16.018", "As 6.002 7.880 7.717", "Ga 7.831 4.026 8.935", "As 8.006 6.025 10.348", "Ga 1.996 2.024 11.767", "As 1.997 4.008 13.199", "Ga 3.992 0.002 14.600", "As 4.002 2.005 16.018", "As 6.001 4.060 7.328", "Ga 0.165 0.019 8.935", "As 8.007 2.018 10.348", "Ga 1.996 5.991 11.766", "As 1.997 0.000 13.168", "Ga 4.010 4.009 14.600", "As 4.003 6.012 16.018", "H 1.994 6.561 7.200", "H 1.994 4.654 6.432", "H 1.993 2.507 7.082", "H 6.002 6.513 7.082", "H 6.001 0.646 6.432", "H 6.001 2.552 7.204", "Ga 1.999 6.010 17.434", "As 2.000 0.001 18.849", "Ga 4.003 4.009 20.271", "As 4.002 6.012 21.689", "Ga 6.008 2.005 23.099", "As 6.009 4.007 24.515", "Ga 8.004 0.003 25.941", "As 8.000 2.005 27.363", "Ga 2.000 6.012 28.745", "As 2.002 -0.003 30.156", "Ga 3.966 4.019 31.613", "Ga 1.999 2.008 17.434", "As 2.000 4.009 18.853", "Ga 4.001 0.001 20.271", "As 4.001 2.005 21.687", "Ga 6.008 6.012 23.101", "As 6.009 0.002 24.515", "Ga 8.004 4.007 25.941", "As 7.998 6.012 27.355", "Ga 2.004 2.005 28.754", "As 2.002 4.013 30.156", "Ga 3.966 -0.009 31.613", "Ga 6.006 6.015 17.437", "As 6.007 0.002 18.857", "Ga 8.011 4.009 20.271", "As 8.014 6.012 21.689", "Ga 2.001 2.005 23.111", "As 2.002 4.008 24.533", "Ga 4.014 0.002 25.942", "As 4.020 2.005 27.361", "Ga 6.011 6.012 28.802", "As 6.011 -0.002 30.235", "Ga 0.040 4.009 31.616", "Ga 6.006 2.003 17.437", "As 6.007 4.009 18.853", "Ga 8.014 0.001 20.271", "As 8.014 2.005 21.688", "Ga 2.001 6.012 23.113", "As 2.002 0.002 24.532", "Ga 4.015 4.008 25.942", "As 4.020 6.012 27.358", "Ga 6.010 2.005 28.808", "As 6.011 4.011 30.234", "Ga 0.040 0.000 31.616", "As 3.945 6.012 33.050", "Ga 5.994 2.005 34.294", "As 6.001 3.988 35.688", "Ga 7.835 0.155 37.315", "Pt 7.997 2.005 38.958", "Pt 5.996 2.006 40.971", "Pt 3.980 2.006 42.847", "Pt 3.922 -0.008 40.913", "Pt 1.989 -0.004 42.836", "Pt 2.022 0.011 38.740", "As 3.934 2.005 33.009", "Ga 6.022 6.012 34.338", "As 6.002 0.022 35.688", "Ga 7.834 3.855 37.315", "Pt 7.992 6.012 38.791", "Pt 6.011 6.013 40.959", "Pt 3.982 6.013 42.856", "Pt 3.922 4.020 40.913", "Pt 1.989 4.016 42.836", "Pt 2.022 4.000 38.740", "As 0.069 6.012 33.038", "Ga 2.015 2.005 34.573", "As 2.003 3.995 36.023", "Ga 4.189 0.003 37.341", "Pt 4.023 2.005 38.911", "Pt 1.998 2.006 40.872", "Pt 0.004 2.006 42.830", "Pt 0.069 -0.034 40.888", "Pt 6.003 -0.001 42.818", "Pt 5.998 0.009 39.125", "As 0.066 2.005 33.031", "Ga 2.000 6.012 34.598", "As 2.004 0.015 36.023", "Ga 4.190 4.007 37.341", "Pt 4.028 6.013 38.903", "Pt 1.985 6.013 40.839", "Pt 0.004 6.013 42.853", "Pt 0.069 4.045 40.888", "Pt 6.003 4.013 42.818", "Pt 5.998 4.002 39.125", "Pt 6.005 2.006 44.731", "Pt 4.002 2.006 46.669", "Pt 1.994 2.006 48.611", "Pt 8.002 2.007 50.527", "Pt 6.000 2.007 52.421", "Pt 3.997 2.007 54.340", "Pt 3.994 0.002 44.757", "Pt 1.994 0.006 46.685", "Pt 8.006 0.004 48.608", "Pt 5.999 0.003 50.524", "Pt 3.996 0.003 52.421", "Pt 1.993 0.003 54.340", "Pt 6.008 6.013 44.746", "Pt 4.003 6.013 46.672", "Pt 1.993 6.013 48.610", "Pt 8.002 6.014 50.528", "Pt 6.000 6.014 52.421", "Pt 3.997 6.014 54.340", "Pt 3.994 4.010 44.757", "Pt 1.994 4.007 46.685", "Pt 8.006 4.009 48.608", "Pt 5.999 4.010 50.523", "Pt 3.996 4.010 52.421", "Pt 1.993 4.010 54.340", "Pt 1.987 2.006 44.753", "Pt 7.997 2.006 46.674", "Pt 5.998 2.006 48.614", "Pt 3.998 2.007 50.529", "Pt 1.993 2.007 52.421", "Pt 8.004 2.007 54.340", "Pt 8.004 0.003 44.761", "Pt 5.997 0.007 46.680", "Pt 3.994 0.003 48.607", "Pt 1.993 0.003 50.527", "Pt 8.004 0.003 52.421", "Pt 6.000 0.003 54.340", "Pt 1.986 6.013 44.765", "Pt 7.998 6.013 46.681", "Pt 6.001 6.013 48.612", "Pt 3.998 6.014 50.528", "Pt 1.993 6.014 52.421", "Pt 8.004 6.014 54.340", "Pt 8.004 4.009 44.761", "Pt 5.997 4.006 46.680", "Pt 3.994 4.010 48.607", "Pt 1.993 4.010 50.527", "Pt 8.004 4.010 52.421", "Pt 6.000 4.010 54.340", "H -0.242 6.013 37.233"]}, "run_times": ["r²SCAN relaxation in our DFT code, 37 runs (166 to 167 atoms): 454 to 1,430 s each on 16 vCPUs (AMD EPYC).", "search of the dopant's sites with the learned potential PET-MAD (166 atoms): 596 s on 16 vCPUs (AMD EPYC).", "r²SCAN single point in our DFT code, 11 runs (1 to 167 atoms): 13 to 462 s each on 16 vCPUs (AMD EPYC, Intel Xeon).", "run in our DFT code that needed a larger machine, 7 runs (166 to 167 atoms): 656 to 2,558 s each on 32 vCPUs (AMD EPYC).", "r²SCAN relaxation in our DFT code, 2 runs (167 atoms): 1,703 to 2,743 s each on 60 vCPUs (AMD EPYC, Intel Xeon).", "r²SCAN single point in our DFT code, 12 runs (166 to 333 atoms): 277 to 1,649 s each on 32 vCPUs (AMD EPYC).", "HSE06 single point in our DFT code, 5 runs (166 to 167 atoms): 473 to 561 s each on 32 vCPUs (AMD EPYC).", "run in our DFT code that needed a larger machine, 2 runs (166 to 167 atoms): 490 to 617 s each on 60 vCPUs (AMD EPYC, Intel Xeon).", "HSE06 single point in our DFT code, 5 runs (166 to 167 atoms): 403 to 697 s each on 60 vCPUs (AMD EPYC, Intel Xeon).", "r²SCAN relaxation in our DFT code, 5 runs (332 to 333 atoms): 500 to 917 s each on 32 vCPUs (AMD EPYC).", "r²SCAN band edges of a bulk crystal in our DFT code, 2 runs (2 atoms): 5 to 7 s each on 16 vCPUs (AMD EPYC).", "HSE06 band edges of a bulk crystal in our DFT code (2 atoms): 8 s on 16 vCPUs (AMD EPYC)."]}